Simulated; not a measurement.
{"film": "amorphous Ga–Zn oxide (Ga:Zn = 2:1)", "defect": "an added O₂ molecule", "series": "O₂ molecules in amorphous Ga–Zn oxide (Ga:Zn = 2:1), from site to site", "method": "Plane-wave PAW DFT in our DFT code, at the one k-point (¼, ¼, ¼) and at the film's own fixed lattice. r²SCAN found the structures, with the middle of a smooth cutoff at 330 eV in the searches and then at 540 eV. HSE06, DD-PBE0 and HISS are single points at those structures, at 510 eV. DD-PBE0 has 1/ε∞ = 0.313 of exact exchange, by the film's calculated ε∞, and HISS is a double range-separated hybrid. An even number of electrons was relaxed without spin, and then tested for a lower magnetic state in r²SCAN, but not in the hybrids. \"HSE06, relaxed\" is no single point, but has each structure converged again in HSE06. At each charge DFT relaxed starting structures about the site. Where a first round of those gave a form of the wanted sort, with an even number of electrons, a learned potential proposed more. The lowest form of that sort was taken, which needn't be the lowest in the cell. Where hops were searched, it then settled, step by step, into any lower minimum that it reaches with its charge kept, either over less than 0.2 eV or, if that minimum is no hop away, by a way no higher than its lowest hop. The film wasn't annealed about it. The two added O stay bonded: as a molecule at 0, a superoxide at −1 and a peroxide at −2. Unlike other even forms, the molecule was relaxed with spin, as a triplet, and has to keep at least 1.4 of its spin of 2 on its own atoms. Two separate added O may lie lower, and so may the charge −4, as two oxide ions. The first starts lay within about 3.5 Å of the chosen O, and were followed wherever they relaxed to. No dispersion correction was added, which would lower a molecule's energy in the film. Its turning and rattling are treated as harmonic vibrations, which is crude in a wide void. A formation energy has the Fermi level at the same method's conduction edge, counts O from ½O₂ at rest, and has Kumagai and Oba's correction for a charge's images. A level (q/q′) is the Fermi level at which those charges' lowest forms tie. Unless they say otherwise, levels are counted from the same method's conduction edge in the perfect cell, with its atoms at rest, so a positive one is in the band. The valence edge is that cell's highest filled level, and a level under it means that the holes would rather be in the band. Two charges' forms may lie at different places, and what is calculated from both then includes the energy of that move. The edges are from a 2×2×2 mesh through Γ. Electrons that spread over more than a quarter of the atoms are the band's, and give no value. Atoms' charges and spins, lengths and harmonic wavenumbers are r²SCAN's, the last with all but the defect's own atoms held. A free energy adds the ideal gases, those atoms' modes and an O₂'s spin states, less the chosen O's three modes for each O of the film that those atoms include or replace, and no other change in the film's vibrations or edges. To see whether the glass itself had relaxed, each of r²SCAN's forms was undone and relaxed, which can miss a gain. A form one hop away wasn't, and may include one. It's the end of a hop that was recorded, and others may end lower. In, Ga and Zn count as bonded to O, F or N within 2.65, 2.35 and 2.5 Å, and to Cl within 0.35 more. Two anions are bonded within 2.1 Å, or 2.3 with Cl. A metal's count of O leaves out an added O₂. Its bond to O is broken or made if it passes that length by 0.15 Å on both sides. Coordinates are in Å from the middle of the defect's anions, or from the O that has most of a lone hole, as are a form's distances to the chosen site and to other forms. The film's change leaves out any atom that is added or taken out, with its bonds.", "film's_making": "The film is modelled by 8 cubic, periodic and stoichiometric cells of 168 atoms, with no surface and no hydrogen of their own. A learned potential cooled each from a melt, at 10 K/ps from 1,900 to 700 K, at no pressure. r²SCAN relaxed the cells to zero pressure, though a cube keeps a shear stress of about 1 GPa, and aged them: it put a vacancy (neutral, and +2) or a proton at each O, or a hydride beside each metal atom, relaxed, undid that and relaxed again, and kept any form that was over 0.04 eV lower with no O–O or metal–metal bond. A wider search can still find lower ones. A sputtered or ALD film isn't made so, and its structure may differ.", "known_errors": "At 30 sites of ten such defects in three compositions, r²SCAN's search was repeated with up to twice the starts and other random shakes. Of their 55 forms, 51 kept their energy within 0.05 eV. The other four differed by 0.3 to 0.5 eV (20 to 35% of r²SCAN's mean gap), two each way, so a search can miss a lower form. In cells four times as large, relaxed again in r²SCAN at the lower cutoff and with no new search, 55 formation energies moved by 0.13 eV, and 39 levels by 0.12 (root mean squares; both about 9% of that gap). Those of charged added O, of two holes and of two trapped electrons moved by up to 0.5. At the same structures, 16 r²SCAN levels differed in VASP by 0.04 eV, and 47 formation energies by 0.08 (root mean squares; 3 and 6% of that gap). From each method's conduction edge, 27 two-electron levels of added O, and of N, F or Cl in an O's place, lay on average 0.60 eV higher in r²SCAN than in the RPA with G₀W₀'s edge, and 0.42 higher in HSE06 (20 and 14% of G₀W₀'s gap). DD-PBE0's and HISS's differed from the RPA's by 2 and 4% of it (root mean squares).", "lab_check": "No energy or level of this defect in an amorphous film was compared with a measurement, so those and their trends with composition are unchecked. We found no sound measured energy of a peroxide of In, Ga or Zn. In crystals, the enthalpies of making Li₂O₂, SrO₂ and BaO₂ from their metals' oxides and O₂ were compared with measured ones, at 298 K and with r²SCAN's harmonic modes. HSE06's were too high by 0.29 eV for each added O (a root mean square; 49% of their size), which misses our bar of 0.2 eV, DD-PBE0's by 49%, HISS's by 41% and r²SCAN's by 27%. HSE06's changes between metals were off by 17% of the measured changes, within our bar of 50%. HSE06's gap of amorphous InGaZnO₄ is 21% under measured ones, and DD-PBE0's and HISS's are 8 to 9% over.", "cell": {"atoms": "Ga48 Zn24 O96", "side_Å": 12.9, "film's_density_g/cm³": 5.08}, "site": "cell 7, site 84, an O that was chosen beside its cell's widest void", "cell's_gap_eV": {"r²SCAN": 1.65, "HSE06": 2.89, "DD-PBE0": 4.23, "HISS": 3.79, "HSE06, relaxed": 2.83}, "calculated_static_permittivity_in_the_correction": 10.4, "charges": [{"charge": "0", "starting_structures": "28", "it_is": "a triplet O₂ molecule", "bonds": ["O–O at 1.206 Å"], "its_anions": [{"atom": "O", "its_metals_(and_how_many_O_each_has)": "none", "Bader_charge_e": -0.04, "spin": 0.94}, {"atom": "O", "its_metals_(and_how_many_O_each_has)": "none", "Bader_charge_e": -0.04, "spin": 0.95}], "from_the_chosen_site_Å": 2.4, "film's_change": {"furthest_move": "Zn by 0.52 Å", "move_over_0.5_Å": "1 Zn", "bonds_broken": "1 Zn–O", "bonds_made": "1 Zn–O"}, "its_own_atoms'_wavenumbers_cm⁻¹": [1593, 174, 141, 120, 95, 82], "formation_energy_eV": {"r²SCAN": 0.11, "HSE06": 0.46, "DD-PBE0": 0.4, "HISS": 0.3, "HSE06, relaxed": 0.49}, "to_add_for_a_free_energy_eV": {"against": "0.2 bar of O₂", "100 °C": 0.6, "250 °C": 0.81}}, {"charge": "−1", "starting_structures": "14", "it_is": "a superoxide ion", "bonds": ["O–O at 1.324 Å"], "its_anions": [{"atom": "O", "its_metals_(and_how_many_O_each_has)": "Ga at 2.14 Å (4 O)", "Bader_charge_e": -0.42, "spin": 0.42}, {"atom": "O", "its_metals_(and_how_many_O_each_has)": "Zn at 2.07 Å (4 O)", "Bader_charge_e": -0.35, "spin": 0.52}], "from_the_chosen_site_Å": 1.39, "film's_change": {"furthest_move": "O by 1.58 Å", "move_over_0.5_Å": "6 O, 1 Zn and 1 Ga", "bonds_broken": "1 Ga–O and 2 Zn–O", "bonds_made": "3 Ga–O and 2 Zn–O"}, "its_own_atoms'_wavenumbers_cm⁻¹": [1175, 424, 293, 212, 197, 99], "highest_filled_Kohn–Sham_level,_where_it's_over_the_valence_edge_and_lies_at_the_defect,_from_the_conduction_edge_eV": {"r²SCAN": -1.0, "HSE06": -2.28, "DD-PBE0": -3.66, "HISS": -3.36, "HSE06, relaxed": -2.17}, "formation_energy_eV": {"r²SCAN": -0.12, "HSE06": 0.06, "DD-PBE0": -0.46, "HISS": -0.27, "HSE06, relaxed": 0.06}, "of_which_the_images'_correction_in_r²SCAN_eV": 0.09, "to_add_for_a_free_energy_eV": {"against": "0.2 bar of O₂"}}, {"charge": "−2", "starting_structures": "40", "it_is": "a peroxide ion", "bonds": ["O–O at 1.474 Å"], "its_anions": [{"atom": "O", "its_metals_(and_how_many_O_each_has)": "Ga at 1.92 Å (3 O), Zn at 2.03 Å (4 O)", "Bader_charge_e": -0.75}, {"atom": "O", "its_metals_(and_how_many_O_each_has)": "Ga at 1.90 Å (4 O)", "Bader_charge_e": -0.66}], "from_the_chosen_site_Å": 3.59, "film's_change": {"furthest_move": "Ga by 1.60 Å", "move_over_0.5_Å": "2 Ga, 4 O and 1 Zn", "bonds_broken": "2 Ga–O and 1 Zn–O", "bonds_made": "1 Ga–O and 1 Zn–O"}, "atoms_within_3.5_Å_xyz": "O -0.40 -0.58 -0.22; O 0.40 0.58 0.22; Ga 2.25 0.13 0.26; Ga -0.34 -0.89 -2.11; Zn -0.45 -1.82 1.39; O 2.07 -1.77 0.52; O -1.93 1.47 1.48; O 2.60 0.03 -1.52; O -0.84 -0.62 2.98; O 2.36 2.15 0.43; O -0.38 0.48 -3.23; Ga 1.36 -2.88 -0.84; Ga -1.56 2.91 0.32; O -0.38 -3.29 -0.26; O 1.01 -2.16 -2.47; Ga -0.97 1.18 3.09", "its_own_atoms'_wavenumbers_cm⁻¹": [883, 525, 508, 308, 259, 222], "highest_filled_Kohn–Sham_level,_where_it's_over_the_valence_edge_and_lies_at_the_defect,_from_the_conduction_edge_eV": {"r²SCAN": -1.12, "HSE06": -2.34, "DD-PBE0": -3.69, "HSE06, relaxed": -2.3}, "formation_energy_eV": {"r²SCAN": -0.65, "HSE06": -0.85, "DD-PBE0": -2.02, "HISS": -1.87, "HSE06, relaxed": -0.87}, "of_which_the_images'_correction_in_r²SCAN_eV": 0.5, "to_add_for_a_free_energy_eV": {"against": "0.2 bar of O₂"}}], "between_the_charges'_forms_in_r²SCAN_Å": {"0 and −1": 1.1, "0 and −2": 1.4, "−1 and −2": 2.4}, "levels_from_the_conduction_edge_eV": {"(0/−2)": {"r²SCAN": -0.38, "HSE06": -0.66, "DD-PBE0": -1.21, "HISS": -1.08, "HSE06, relaxed": -0.68}, "(0/−1)": {"r²SCAN": -0.23, "HSE06": -0.4, "DD-PBE0": -0.86, "HISS": -0.58, "HSE06, relaxed": -0.43}, "(−1/−2)": {"r²SCAN": -0.53, "HSE06": -0.91, "DD-PBE0": -1.56, "HISS": -1.59, "HSE06, relaxed": -0.93}}, "correlation_energy_U,_the_second_electron's_level_less_the_first's_eV": {"r²SCAN": -0.29, "HSE06": -0.51, "DD-PBE0": -0.7, "HISS": -1.02, "HSE06, relaxed": -0.51}, "stablest_of_these_charges_at_the_conduction_edge,_before_any_hop": {"r²SCAN": "−2", "HSE06": "−2", "DD-PBE0": "−2", "HISS": "−2", "HSE06, relaxed": "−2"}, "those_methods_agree_on_it": true, "note_on_the_runs": "A run of rough relaxations has up to four, with the time of all and the steps of the longest.", "run_times": ["rough r²SCAN relaxations of a search, in our DFT code, 7 runs (170 atoms): 431 to 1,839 s each on 8 vCPUs (AMD EPYC, Intel Xeon).", "rough r²SCAN relaxations of a search, in our DFT code, 30 runs (168 to 170 atoms): 176 to 3,513 s each on 4 vCPUs (AMD EPYC, Intel Xeon).", "relaxations with a learned potential, and not DFT, 2 runs (170 atoms): 6 to 7 s each on one shared H100.", "r²SCAN relaxation and single point, in our DFT code (170 atoms): 2,743 s on 16 vCPUs (Intel Xeon).", "single points in HSE06, DD-PBE0, HISS, with the search for lower states, in our DFT code, 3 runs (170 atoms): 37 to 180 s each on one H100.", "HSE06 relaxation and single point, in our DFT code, 3 runs (170 atoms): 21 to 54 s each on one H100.", "r²SCAN force constants by finite differences, in our DFT code, 4 runs (168 to 170 atoms): 245 to 1,319 s each on 8 vCPUs (AMD EPYC, AMD EPYC 9755, Intel Xeon).", "r²SCAN relaxation and single point, in our DFT code, 4 runs (168 to 170 atoms): 195 to 384 s each on 8 vCPUs (AMD EPYC, Intel Xeon).", "the molecule O₂ in each method, in our DFT code (2 atoms): 43 s on one H200.", "rough r²SCAN relaxations of a search, in our DFT code (168 atoms): 8 s on one H200.", "r²SCAN relaxation and single point, in our DFT code (168 atoms): 11 s on one H200.", "single points in HSE06, DD-PBE0, HISS, with the search for lower states, in our DFT code (168 atoms): 35 s on one H200.", "HSE06 relaxation and single point, in our DFT code (168 atoms): 19 s on one H200.", "single points in r²SCAN, HSE06, DD-PBE0, HISS, with the search for lower states, in our DFT code (168 atoms): 110 s on one H200.", "single points in HSE06, with the search for lower states, in our DFT code (168 atoms): 32 s on one H200."]}